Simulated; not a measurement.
{"formula": "Ge4Te3Se", "space_group": "R3m", "property": "Seebeck coefficient against doping and temperature", "of": {"carriers": "electrons"}, "method": {"name": "Boltzmann equation at a constant relaxation time, on r²SCAN's bands with spin–orbit coupling and without rVV10", "program": "The DFT code and BoltzTraP2 26.3.1", "known_error": "In our tests on 18 doped crystals with gaps under 1 eV in r²SCAN, it missed 76 measured coefficients by 24 μV/K in the median, and nine in ten by under 100."}, "notes": ["BoltzTraP2 interpolated the bands from 645 k-points that symmetry leaves distinct, and misses further points near the edges by about 4 meV.", "Each mass is that of one parabolic band with as many electrons and the same conductivity or Seebeck coefficient. Those are of the electrons alone, and count the undoped crystal's own among them.", "The values without an axis are for grains of all orientations side by side.", "While one sign of carrier conducts, the coefficient depends on how the relaxation time changes with energy, and not on its length. The second set of values has scattering in proportion to the density of states, which in doped crystals missed measurements by more, nearly always falling short, and sometimes had the wrong sign.", "Doping only moves the Fermi level in the static crystal's bands, which is crude at 10²¹ per cm³. Phonon drag and polarons are left out, and whether the crystal can be so doped or so heated isn't calculated.", "The remaining notes are on the crystal's structure and ground state.", "The ground state's two gaps alone don't show whether spin–orbit coupling has inverted the bands."], "caution": "Some of these results are doubtful; see the notes after them.", "values": {"net_doping_per_cm3": [1e+18, 1e+19, 1e+20, 1e+21], "seebeck_coefficient_microvolt_per_K": {"300 K": [-406, -223, -61, -44], "600 K": [86, -188, -126, -92], "900 K": [106, 25, -178, -136]}, "seebeck_coefficient_with_scattering_by_density_of_states_microvolt_per_K": {"300 K": [-380, -197, -38, 5], "600 K": [-130, -219, -75, 5], "900 K": [-70, -109, -102, -3]}, "seebeck_coefficient_by_axis_microvolt_per_K": {"a": {"300 K": [-429, -250, -70, -45], "600 K": [153, -171, -135, -94], "900 K": [147, 66, -182, -138]}, "c": {"300 K": [-388, -201, -48, -43], "600 K": [-36, -210, -111, -89], "900 K": [15, -56, -170, -131]}}, "conductivity_over_relaxation_time_1e18_per_ohm_m_s": {"300 K": [0.085, 0.83, 7.3, 53], "600 K": [0.63, 0.94, 6.9, 53], "900 K": [2.7, 2.6, 6.7, 52]}, "conductivity_over_relaxation_time_by_axis_1e18_per_ohm_m_s": {"a": {"300 K": [0.055, 0.57, 6.6, 51], "600 K": [0.61, 0.8, 6.4, 51], "900 K": [2.8, 2.6, 6.3, 51]}, "c": {"300 K": [0.14, 1.3, 8.6, 57], "600 K": [0.67, 1.2, 8.0, 56], "900 K": [2.5, 2.6, 7.6, 55]}}, "undoped_seebeck_coefficient_microvolt_per_K": {"300 K": 173, "600 K": 138, "900 K": 115}, "undoped_seebeck_coefficient_with_scattering_by_density_of_states_microvolt_per_K": {"300 K": -109, "600 K": -95, "900 K": -64}, "undoped_seebeck_coefficient_by_axis_microvolt_per_K": {"a": {"300 K": 324, "600 K": 202, "900 K": 156}, "c": {"300 K": -56, "600 K": 11, "900 K": 23}}, "undoped_conductivity_over_relaxation_time_1e18_per_ohm_m_s": {"300 K": 0.016, "600 K": 0.64, "900 K": 2.7}, "undoped_conductivity_over_relaxation_time_by_axis_1e18_per_ohm_m_s": {"a": {"300 K": 0.015, "600 K": 0.64, "900 K": 2.8}, "c": {"300 K": 0.019, "600 K": 0.65, "900 K": 2.5}}, "undoped_carriers_of_each_sign_per_cm3": {"300 K": 7.7e+16, "600 K": 3.4e+18, "900 K": 1.6e+19}, "fermi_level_above_the_conduction_band_bottom_eV": {"300 K": [-0.06, 0.0, 0.13, 0.45], "600 K": [-0.11, -0.05, 0.12, 0.43], "900 K": [-0.1, -0.07, 0.08, 0.4]}, "conductivity_mass_in_electron_masses": {"300 K": [0.34, 0.34, 0.39, 0.53], "600 K": [0.37, 0.37, 0.41, 0.54], "900 K": [0.41, 0.41, 0.44, 0.54]}, "seebeck_mass_in_electron_masses": {"300 K": [0.56, 0.54, 0.45, 1.5], "600 K": [0.51, 0.51, 0.52, 1.6], "900 K": [0.6, 0.61, 0.68, 1.8]}, "highest_power_factor_over_relaxation_time_1e10_W_per_m_K2_s": {"300 K": 10, "600 K": 45, "900 K": 96}, "doping_at_that_power_factor_per_cm3": {"300 K": 1e+21, "600 K": 1e+21, "900 K": 1e+21}, "seebeck_coefficient_at_that_power_factor_microvolt_per_K": {"300 K": -44, "600 K": -92, "900 K": -136}, "with_a_coefficient_of_at_least_100_microvolt_per_K": {"highest_power_factor_over_relaxation_time_1e10_W_per_m_K2_s": {"300 K": 4.6, "600 K": 13}, "doping_at_that_power_factor_per_cm3": {"300 K": 2e+19, "600 K": 2e+20}, "seebeck_coefficient_at_that_power_factor_microvolt_per_K": {"300 K": -161, "600 K": -100}}, "gap_of_these_bands_eV": 0.28}, "structure": {"cell": {"a": 8.236, "c": 10.785}, "sites": [["Ge", "3a", 0, 0, 0], ["Ge", "9b", 0.1575, 0.8425, 0.3335], ["Te", "9b", 0.1664, 0.8336, 0.802], ["Se", "3a", 0, 0, 0.4559]], "relaxed_in": "r²SCAN+rVV10", "starting_structure": "an ordered model of a disordered alloy, made by putting other elements into a structure from the Materials Project or the Crystallography Open Database and relaxing it with the learned potential PET-OMat"}, "ground_state": {"method": "r²SCAN+rVV10", "program": "dft", "energy_above_hull_meV_per_atom": 47, "magnetic_order": "none"}, "notes_on_the_results": {"notes": ["The undoped crystal's own electrons and holes change the coefficient by 10 μV/K or more up to 10¹⁸ per cm³ at 300 K, up to 10¹⁹ at 600 K and up to 10²⁰ at 900 K, and the second set's often at heavier doping and lower temperature too. Those values, of which some even have their sign reversed, hang on the gap, and on giving electrons and holes the same relaxation time. r²SCAN usually makes a gap too narrow. HSE06 gives these bands a gap of 0.42 eV.", "The bands have a gap of 0.28 eV, against a gap of 0.35 eV without spin–orbit coupling.", "Within 0.3 eV of their bottom, the conduction bands have minima at the zone-boundary point k = (0, 0, 1.5) (one valley), at a point near k = (0, 0.9, 0.5) (one valley, with one spin, 0.02 eV higher) and at the zone-boundary point k = (0, 0, 1.5) (one valley, shared by 2 bands, 0.27 eV higher). Here k is in the reciprocal axes of the conventional cell. Valleys with a barrier of under 15 meV between them count as one. Where the coupling parts the spins, a valley that is named for a point may lie beside it.", "The undoped values hang on the gap, and the coefficient above all on the assumption that electrons and holes have the same relaxation time. At 300, 600 and 900 K the two sets disagree even in its sign, so the bands alone don't settle it. At 300 K they hold only for a perfect crystal, since a real one's defects can outnumber so few carriers.", "The highest power factor is sought among the dopings of 10¹⁷ to 10²¹ per cm³ that give the coefficient the carriers' own sign, and leave the Fermi level within 0.5 eV of the gap. At 300, 600 and 900 K it is still rising at one of those limits. At 300 and 600 K its coefficient is under 100 μV/K in size, so the carriers' own conduction of heat would leave a poor thermoelectric.", "The remaining notes are on the crystal's structure and ground state.", "In r²SCAN+rVV10, a gap as narrow as this crystal's is often half the real one, or less."]}, "run_times": {"this_property": ["r²SCAN single point, 2 runs (8 atoms): 6 s (54 k-points) and 7 s (196 k-points) on 4 vCPUs (AMD EPYC).", "r²SCAN single point with band energies, 3 runs (8 atoms, 108 k-points): from 9 s (bands at 28 k-points) to 20 s (bands at 101 k-points) on 4 vCPUs (AMD EPYC), summing to 40 s.", "r²SCAN+SOC single point with band energies (8 atoms, 108 k-points, bands at 28 k-points): 43 s on 4 vCPUs (Intel Xeon 6975P-C).", "r²SCAN+SOC single point with band energies (8 atoms, 108 k-points, bands at 122 k-points): 59 s on 16 vCPUs (Intel Xeon).", "r²SCAN+SOC single point with band energies, 2 runs (8 atoms, 108 k-points): 5 s (bands at 270 k-points) and 6 s (bands at 257 k-points) on one H100 GPU.", "BoltzTraP2, band interpolation and Boltzmann transport (8 atoms, 24 bands, 645 irreducible k-points): 20 s on 4 vCPUs (Intel Xeon).", "BoltzTraP2, band interpolation and search for valleys (8 atoms, 24 bands, 645 irreducible k-points): 18 s on 4 vCPUs (Intel Xeon).", "Together these used 25 vCPU-minutes and 12 s of an H100."]}}